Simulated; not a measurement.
{"molecule": "[Cu(iPr-amd)]2", "what": "The cross section and rate for the ionisation of (N,N'-diisopropylacetamidinato)copper dimer by electrons, with its polarisability, in the gas", "formula": "C16H34Cu2N4", "ligands": {"iPr-amd": "N,N'-diisopropylacetamidinato"}, "about": "Each species is calculated as one molecule in vacuum, in its lowest form found. Molecules are chosen to fill series, and some have never been made.", "series": ["The ions of the dimer of CuX, in the gas"], "method": {"structure": "The lowest form found of the neutral, a singlet, from starts that the learned potential OrbMol-v2 proposed. It was relaxed in ωB97X-D3(BJ), in PySCF.", "cross_section": "The binary-encounter-Bethe (BEB) model of Kim and Rudd (Phys. Rev. A 50, 3954), a formula with no fitted constant, on the binding and kinetic energies of Hartree–Fock orbitals from PySCF 2.15.1. Those are in def2-TZVP. The level with the largest share (91%) of the orbital that ωB97X-D3(BJ)'s ion lacks is moved to ωB97M-V's vertical ionisation energy, as is any that lies above that, and the others keep Hartree–Fock's energies, which are often too deep. The rates depend strongly on those levels, so they're rougher than the peak. It's the total over all the ions that a collision gives, but leaves out excitation followed by autoionisation. Orbitals of like energies are listed together. Atoms beyond Ne have that basis uncontracted, and SBKJC core potentials, after Huo and Kim (Chem. Phys. Lett. 319, 576). Ionisation from those cores is left out.", "dipole_and_polarisability": "ωB97M-V without its VV10 term, in PySCF, with all electrons in x2c-TZVPPall and diffuse functions. The polarisability is the electronic part alone, from the dipole in small static fields."}, "checks_against_measurements": ["On 1 measured peak cross section of a transition metal's compound, BEB on Hartree–Fock's levels is off by 0.30 Å² (2.0%), but that is too few to judge. BEB on G₀W₀'s levels is off by 9.7%.", "The rates, and the cross sections away from the peak, aren't checked.", "On 16 measured polarisabilities (of hydrides, halides, three metallocenes and OsO4), ωB97M-V is off by a mean of 0.31 Å³ (3.6%), which passes the limit of 6% that was set beforehand, as do its trends. It had no case like this one, so this counts as unchecked."], "doubts": ["Some of these results are doubtful; see the notes after them."], "vertical_ionisation_energy_eV": {"ωB97M-V": 6.49, "PBE0-D3(BJ)": 6.13, "r²SCAN-D4": 5.78, "B2GP-PLYP-D3(BJ)": 7.36}, "Hartree–Fock_orbitals_[binding_eV,kinetic_eV,electrons]": [[7.8, 71.7, 2, "moved to the ionisation energy"], [8.4, 45.8, 2], [8.7, 183.1, 2], [10.2, 133.3, 2], [10.5, 52.4, 2], [11.2, 120.7, 2], [11.3, 55.1, 2], [11.8, 49.1, 2], [12.0, 215.9, 2], [12.1, 257.7, 4], [12.4, 95.1, 2], [12.6, 183.2, 2], [12.7, 61.3, 4], [12.7, 222.9, 4], [12.8, 124.8, 2], [13.0, 52.6, 4], [13.0, 223.3, 2], [13.1, 33.4, 2], [13.3, 68.0, 4], [13.4, 37.4, 2], [13.7, 42.5, 2], [13.7, 62.7, 2], [14.3, 34.0, 4], [14.3, 41.5, 2], [14.5, 29.6, 4], [14.6, 46.9, 4], [14.9, 29.8, 6], [15.0, 36.5, 2], [15.6, 28.4, 2], [15.9, 34.5, 2], [16.2, 28.0, 8], [16.4, 28.0, 2], [16.5, 31.5, 2], [17.3, 36.3, 4], [18.5, 33.5, 4], [19.3, 37.8, 4], [20.8, 37.8, 4], [22.3, 39.7, 4], [25.1, 34.9, 8], [26.4, 37.2, 4], [27.0, 42.5, 4], [28.5, 37.6, 4], [31.4, 46.2, 4], [33.7, 48.0, 4], [90.9, 137.4, 12], [139.6, 72.2, 4], [305.6, 435.9, 32], [422.1, 601.9, 8]], "BEB_cross_section_Å²": {"8 eV": 0.304, "10 eV": 1.01, "12 eV": 2.07, "15 eV": 5.56, "20 eV": 15.8, "30 eV": 32.1, "50 eV": 47.6, "70 eV": 52.1, "100 eV": 52.3, "200 eV": 43.8, "500 eV": 27.2, "1000 eV": 16.9}, "its_peak": {"eV": 85, "Å²": 52.7}, "BEB_rate_coefficient_for_Maxwellian_electrons_m³_per_s": {"kT = 2 eV": {"value": 1.5e-15, "with_the_methods'_highest_and_lowest_ionisation_energies": [1.2e-15, 2e-15]}, "kT = 3 eV": {"value": 9.7e-15, "with_the_methods'_highest_and_lowest_ionisation_energies": [8.6e-15, 1.1e-14]}, "kT = 5 eV": {"value": 6e-14, "with_the_methods'_highest_and_lowest_ionisation_energies": [5.7e-14, 6.3e-14]}, "kT = 10 eV": {"value": 3.2e-13, "with_the_methods'_highest_and_lowest_ionisation_energies": [3.2e-13, 3.3e-13]}}, "in_ωB97M-V": {"dipole_moment_D": 0.0, "mean_polarisability_Å³": 41.2}, "atoms_in_ωB97X-D3(BJ)_Å": "Cu 0.000 0.000 0.000; C -3.074 0.018 -0.018; C -2.486 0.511 -1.342; C -2.430 2.041 -1.384; N -1.150 -0.061 -1.518; C -0.720 -0.490 -2.700; C -1.600 -0.329 -3.932; N 0.472 -1.065 -2.810; C 0.953 -1.613 -4.079; C 1.863 -0.609 -4.791; C 1.685 -2.930 -3.815; H -3.097 -1.081 0.010; H -4.098 0.399 0.124; H -2.465 0.365 0.833; H -3.167 0.161 -2.134; H -2.035 2.395 -2.350; H -1.753 2.410 -0.596; H -3.425 2.489 -1.228; H -2.251 0.548 -3.848; H -0.997 -0.201 -4.838; H -2.240 -1.215 -4.073; H 0.108 -1.855 -4.743; H 2.718 -0.356 -4.142; H 2.254 -1.016 -5.739; H 1.326 0.328 -5.008; H 2.573 -2.763 -3.183; H 2.023 -3.389 -4.757; H 1.028 -3.640 -3.290; Cu 1.718 -1.067 -1.367; C 4.793 -1.094 -1.345; C 4.200 -1.586 -0.023; C 4.138 -3.115 0.018; N 2.867 -1.008 0.151; C 2.438 -0.576 1.332; C 3.318 -0.738 2.564; N 1.246 0.001 1.441; C 0.768 0.554 2.709; C -0.141 -0.447 3.428; C 0.035 1.870 2.440; H 4.821 0.006 -1.372; H 5.816 -1.478 -1.486; H 4.183 -1.436 -2.198; H 4.882 -1.239 0.770; H 3.740 -3.469 0.982; H 3.462 -3.481 -0.773; H 5.131 -3.567 -0.137; H 3.956 -1.625 2.486; H 2.717 -0.848 3.473; H 3.972 0.140 2.694; H 1.614 0.800 3.371; H -0.997 -0.703 2.781; H -0.531 -0.036 4.374; H 0.397 -1.382 3.649; H -0.855 1.699 1.811; H -0.302 2.333 3.381; H 0.690 2.578 1.911", "notes_on_the_results": {"doubts": ["The double hybrid lies 0.87 eV outside the other functionals' range for the vertical ionisation energy. Either side may be wrong, as where one determinant describes a species badly.", "In the reference determinant of B2GP-PLYP-D3(BJ), [(Cu(iPr-amd))2]⁺ at the neutral's structure is a mixture of spins (⟨S²⟩ is 0.96, against 0.75 for a pure doublet), which makes B2GP-PLYP-D3(BJ) less sure.", "In ωB97M-V, PBE0-D3(BJ) and r²SCAN-D4, [(Cu(iPr-amd))2]⁺ at the neutral's structure slid away from the electronic state that it started in."]}, "run_times": ["ωB97X-D3(BJ) relaxations of a neutral species, with its vibrations, and its single points in four functionals and with spin–orbit coupling, and its ions at that structure, its Hartree–Fock orbitals and its dipole in small fields, in PySCF (56 atoms): 11,929 s on 60 vCPUs (Intel Xeon).", "ωB97X-D3(BJ) single points of a neutral and its cation, with the neutral's Hartree–Fock orbitals, in PySCF (56 atoms): 337 s on 60 vCPUs (Intel Xeon)."]}